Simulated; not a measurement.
{"formula": "CuGa2AsTe2", "space_group": "I-4m2", "property": "point defect", "of": {"defect": "Te vacancy"}, "method": {"name": "DD-RSH-CAM supercell at one k-point, with the atoms held where r²SCAN+rVV10 left them after a search in PBEsol, and corrected for its size", "program": "VASP 6.6.1, with our DFT code for the band gap and the permittivities, and pydefect 0.10.1 for the correction", "known_error": "Seven anion vacancies' levels were 0.2 eV from measured ones on average."}, "notes": ["Those differ slightly, which adds to the error of any difference between the runs, and can by itself fail a check.", "VASP then ran DD-RSH-CAM on four of the defect's structures and on the perfect cell, with the atoms held. Those are the states that were stable in r²SCAN or might become so, and the hybrid hasn't tested any other charge. The valence-band top is the perfect cell's highest level, moved by r²SCAN's step from its k-point to the true top, and the gap of 1.2 eV is DD-RSH-CAM's by our DFT code. These values leave out spin–orbit coupling, which narrows the ground state's gap by 0.15 eV. DD-RSH-CAM's share of exact exchange falls from 100% at short range to 8% at long range, which is the inverse of the crystal's electronic permittivity, and is half way between at 0.4 Å. In our tests DD-RSH-CAM gives Cu₂O its measured gap, but makes those of CuCl, CuBr and CuI 0.5 to 0.8 eV too wide.", "Only the nearest neighbours are listed, so longer bonds may be left out.", "The remaining notes are on the crystal's structure and ground state.", "The ground state's two gaps alone don't show whether spin–orbit coupling has inverted the bands.", "r²SCAN+rVV10 puts Cu's and Ag's filled d levels too high, so such a compound's gap is typically 0.6 to 1.1 eV too narrow, and can close.", "With spin–orbit coupling a gap in r²SCAN+rVV10 is usually too narrow, unless the bands are inverted, so it needn't be nearer the real one than the gap without."], "caution": "Some of these results are doubtful; see the notes after them.", "structure": {"cell": {"a": 4.141, "c": 17.755}, "sites": [["Cu", "2a", 0, 0, 0], ["Ga", "4e", 0, 0, 0.3266], ["As", "2c", 0, 0.5, 0.25], ["Te", "4f", 0, 0.5, 0.582]], "relaxed_in": "r²SCAN+rVV10", "starting_structure": "a calculated one, made by putting other elements into a structure from the Materials Project or the Crystallography Open Database and relaxing it with the learned potential PET-OMat"}, "values": {"host_band_gap_eV": 1.17, "stable_charges": [0, -2], "further_charges_may_be_stable": true, "transition_levels": [{"charges": "0/-2", "above_valence_band_eV": 0.74, "below_conduction_band_eV": 0.43}]}, "ground_state": {"method": "r²SCAN+rVV10", "program": "our DFT code", "energy_above_hull_meV_per_atom": 17, "magnetic_order": "none"}, "notes_on_the_results": {"notes": ["Charges from +2 to −4 were calculated, in a supercell of 54 atoms whose images lie 12.4 Å apart. There, at one mean-value k-point, away from Γ, VASP relaxed 18 defect structures with PBEsol, and then, with r²SCAN+rVV10, the best at each charge that the defect held. A relaxation stops, often at its first step in the second functional, once it is predicted to gain under 4 meV more in the first or 8 meV in the second, and that gain is counted. One that runs out of steps may have up to 50 meV left. The size correction (after Kumagai and Oba) uses a static permittivity of 12.3 to 12.5 by axis, from our DFT code's perturbation theory with r²SCAN. That functional gives this crystal a direct gap of only 0.42 eV, so the permittivity is a rough one, from a coarse k-mesh that avoids the points of high symmetry.", "As the Fermi level rises through the gap, the defect's charge goes from 0 to −2. (0/−2) lies 0.74 eV above the valence-band top and 0.43 eV below the conduction-band bottom. It takes more than one electron at once, but there the charge −1 lies 0.09 eV higher, so near that a negative U isn't shown. No positive state was found to be stable in the gap.", "Counting from the valence-band top, the study from r²SCAN+rVV10's energies, in HSE06's gap of 0.9 eV, has (0/−2) at 0.52 eV. That puts (0/−2) 0.42 eV below HSE06's conduction-band bottom. Not all of that study's levels are settled.", "At a charge of 0, its 2 nearest Cu (at first 2.53 Å away) move about 0.5 Å outwards, and its 2 nearest Ga (at first 2.63 Å away) move about 0.5 Å inwards. At a charge of −2, one Cu atom nearby moves 1.5 Å towards the site, and then has 1 Cu at 2.42 Å, 2 Ga at 2.48 to 2.65 Å and 1 Te at 2.75 Å, while one other Cu atom moves 1.4 Å towards the site.", "At a charge of −1, DD-RSH-CAM leaves a force of 0.8 eV/Å, net of any in the perfect cell, on an atom of a localised state that misses being stable by 0.09 eV, so that state might gain up to some tenths of an eV by relaxing."]}, "run_times": {"this_property": ["Our DFT code, r²SCAN DFPT permittivity and Born charges with their ground state (6 atoms, 243 k-points, 3,087-point k-mesh for the density and further k-points of its own for the field's response): 34 s on 16 vCPUs (AMD EPYC).", "Our DFT code, RPA@r²SCAN dielectric matrix at one q-point with its ground state (6 atoms, 9 k-points, 635 empty bands, 150 eV screening cutoff): 14 s on 16 vCPUs (AMD EPYC).", "Our DFT code, DD-RSH-CAM single point (6 atoms, 147 k-points): 67 s on 16 vCPUs (AMD EPYC).", "Our DFT code, DD-RSH-CAM's screened stand-in single point with band energies (6 atoms, 147 k-points, bands at 4 k-points): 2.1 min on 16 vCPUs (AMD EPYC).", "Our DFT code, r²SCAN single point, 2 runs (6 atoms): 8 s (64 k-points) and 9 s (243 k-points) on 4 vCPUs (AMD EPYC).", "Our DFT code, r²SCAN single point with band energies, 3 runs (6 atoms): from 9 s (147 k-points, bands at 4 k-points) to 16 s (144 k-points, bands at 87 k-points) on 4 vCPUs (AMD EPYC), summing to 38 s.", "Our DFT code, HSE06 single point with band energies (6 atoms, 147 k-points, bands at 4 k-points): 87 s on 16 vCPUs (AMD EPYC).", "Our DFT code, HSE06 single point (6 atoms, 147 k-points): 37 s on 16 vCPUs (AMD EPYC).", "Our DFT code, r²SCAN DFPT permittivity and Born charges with their ground state (6 atoms, 64 k-points): 4.2 min on 4 vCPUs (AMD EPYC).", "Our DFT code, r²SCAN DFPT Γ-point phonons with their ground state (6 atoms, 64 k-points): 18 min on 4 vCPUs (AMD EPYC).", "pydefect, finite-size charge corrections, 22 runs: 2 to 3 s each on 4 vCPUs, summing to 56 s.", "Its runs, timed or not, include those on the perfect crystal, and the semilocal search for the defect's structures."]}}